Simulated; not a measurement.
{"formula": "BaSr2V2O8", "space_group": "R-3m", "property": "surface energy and band edges", "of": {"face": "(1 0 -1 1)", "termination": "half a plane of Ba, with Sr at 0.97 Å beneath it as cut"}, "method": {"name": "r²SCAN on a slab, with HSE06 for the band edges that are marked so", "program": "dft", "known_error": "In our tests on ten faces, ionisation energies were on average 0.4 eV off in HSE06 and 0.8 in r²SCAN, and up to 1.1 and 1.7 too low (MgO), and seven faces' affinities 0.3 and 0.4 eV off on average, and up to 0.9 and 1.2; the surface energy is untested."}, "notes": ["The band edges are the crystal's own, and leave out the face's states in the gap.", "The cut leaves half of one plane on each side, and a face that ends in a whole plane can have very different values.", "The cut breaks 15.1 Ba–O (2.71 to 3.27 Å) and 15.1 Sr–O (2.62 to 2.87 Å) bonds per nm², for the two new faces together.", "The slab is bare and stoichiometric. A learned potential (PET-OMat) chose its cut and starting positions, from which r²SCAN relaxed it, with its middle held. A reconstruction may have been missed.", "The remaining notes are on the crystal's structure and ground state.", "In our tests on thirteen oxides of pentavalent V, the gap in r²SCAN was from 13% narrower than the measured one to 30% wider, and more often wider."], "caution": "Some of these results are doubtful; see the notes after them.", "values": {"surface_energy_J_per_m2": 0.74, "ionisation_energy_eV": 4.96, "electron_affinity_eV": 0.84, "ionisation_energy_hse06_eV": 5.68, "electron_affinity_hse06_eV": 0.35, "gap_at_face_eV": 3.86, "filled_surface_states_above_valence_top_eV": 0.26, "tensile_surface_stress_averaged_over_directions_N_per_m": 0.4, "outer_atoms_move_out_from_slab_middle_A": {"Ba": -0.4}}, "structure": {"cell": {"a": 5.651, "c": 20.487}, "sites": [["Ba", "3a", 0, 0, 0], ["Sr", "6c", 0, 0, 0.2036], ["V", "6c", 0, 0, 0.4091], ["O", "6c", 0, 0, 0.3258], ["O", "18h", 0.164, 0.836, 0.562]], "relaxed_in": "r²SCAN", "starting_structure": "a calculated one, made by putting other elements into a structure from the Materials Project or the Crystallography Open Database and relaxing it with the learned potential PET-OMat", "slab": {"atoms": 130, "thickness_A": 23.8, "surface_cell": {"a": 7.57, "b": 11.01, "gamma": 107.7}}}, "ground_state": {"method": "r²SCAN", "program": "dft", "energy_above_hull_meV_per_atom": 0, "magnetic_order": "none"}, "notes_on_the_results": {"notes": ["Relaxed in a learned potential, the crystal itself gains a little by distorting, which may have lowered this surface energy by up to 0.06 J/m²."]}, "run_times": {"this_property": ["The learned potential PET-OMat, first guess at the structure, which DFT may not use (13 atoms): 8 s on 4 vCPUs (Intel Xeon).", "The learned potential PET-OMat, screening and relaxations of candidate slabs, 3 runs (at most 128 atoms): from 2.1 min (1 face) to 8.1 min (14 faces) on 16 vCPUs (AMD EPYC), summing to 13 min.", "r²SCAN relaxation in a fixed cell, 5 runs (cell with vacuum): from 11 s (39 atoms, 9 k-points, 5 steps) to 96 s (130 atoms, 6 k-points, 6 steps) on 16 vCPUs (AMD EPYC), summing to 3.6 min.", "r²SCAN relaxation in a fixed cell (26 atoms, 9 k-points, cell with vacuum, 4 steps): 21 s on 4 vCPUs (AMD EPYC).", "r²SCAN single point, 6 runs (cell with vacuum): from 16 s (52 atoms, 9 k-points) to 66 s (130 atoms, 6 k-points) on 16 vCPUs (AMD EPYC), summing to 3.0 min.", "r²SCAN single point, 6 runs: from 7 s (13 atoms, 4×4×4 k-mesh) to 28 s (39 atoms, 16 k-points, cell with vacuum) on 4 vCPUs (AMD EPYC), summing to 93 s.", "r²SCAN single point with band energies, 3 runs (cell with vacuum): from 17 s (39 atoms, 16 k-points, bands at 12 k-points) to 2.2 min (130 atoms, 6 k-points, bands at 17 k-points) on 16 vCPUs (AMD EPYC), summing to 3.6 min.", "r²SCAN single point with band energies, 2 runs (13 atoms, bands at 1 k-point): 6 s (36 k-points) and 6 s (49 k-points) on 4 vCPUs (AMD EPYC).", "HSE06 single point with band energies (13 atoms, 36 k-points, bands at 3 k-points): 16 s on 16 vCPUs (AMD EPYC).", "HSE06 single point, 3 runs (cell with vacuum): from 20 s (26 atoms, 9 k-points) to 2.1 min (78 atoms, 4 k-points) on 16 vCPUs (AMD EPYC), summing to 4.3 min.", "Together these used 7.5 vCPU-hours.", "These runs were for 3 cuts of its faces together."]}}